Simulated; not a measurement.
{"series": "interstitial H beside site 243 in a stack of orthorhombic Hf₀.₅Zr₀.₅O₂(100) on amorphous Al₂O₃, and in stacks of the same bonding, by the share of Zr among Hf and Zr", "what_changes": "the share of Zr among Hf and Zr", "about": "These values are gathered from the members' own records, and the series may have further members that aren't given here. A pair of members is compared in the methods that have both. The methods disagree on it if two put it in opposite orders, each by more than any stated margin, and it's otherwise too close to tell if one is within that margin. Signs are counted likewise. A percentage is null where the mean size is within the margin. Agreement between methods doesn't show that they're right.", "quantities": [{"quantity": "the formation energy of charge +1, in eV, with atoms exchanged with their elements and the Fermi level at the valence edge that each member names", "methods_and_checks": ["Plane-wave PAW DFT, with waves that fade out about a cutoff of 510 eV and end at 561, the one k-point (¼, ¼, ¼) and 0.01 eV of Gaussian smearing. The meta-GGA r²SCAN and the screened hybrid HSE06 each relaxed all the atoms, at a fixed lattice. Each cell is a periodic stack of 200 to 350 atoms or so, and a charge's images are corrected for in a model of layered dielectrics. Each charge has the lowest form that a search found near that site with the charge kept at the defect. Where a level lies outside the stack's gap, one of its charges is only metastable, and may lie several eV over a form that gives its carrier to the bands. A layer's band edges are calculated apart, in the same functional on a k-mesh, and lined up by the potential at its inner atoms. They are the bulk material's, and lack a thin layer's confinement, though a monolayer's are those of the lone sheet. A crystal's have r²SCAN's shift from spin–orbit coupling, which nothing else has, and a glass's lie in the tails of its bands. Against 10 measured levels of dangling bonds at Si and SiC under SiO₂, HSE06 was 0.58 eV off on average (28% of the gap). That failed our check, as it did no better between like cases than predicting no change. On Si its +1/0 levels were on average 0.31 eV too low (28%), and its 0/−1 levels 0.13 eV too high (12%). On SiC those of a C adatom over a second-layer C, which may not be the measured centre, were 2.01 eV too high (62%). Against 46 measured levels of main-group defects in bulk crystals, placed in the middle of such stacks' channels, HSE06 gave a value for 43, and was 0.13 eV off on average (7% of the gap). That missed our marks, but beat predicting no change between like cases. Against 24 measured levels of transition metals placed likewise, HSE06 was 0.18 eV off on average (13% of the gap). That passed our check. Against 9 measured levels in insulators, which are less surely assigned, HSE06 gave a value for 7, and was 0.54 eV off on average (8% of the insulator's calculated gap), mostly too low. That missed our marks, but beat predicting no change between like cases. Against 36 measured valence offsets at insulators, HSE06 was 0.73 eV off on average (36% of their size), mostly too low. That missed our marks, but beat predicting no change between like cases. HSE06's isotropic hyperfine couplings were a median of 22% from 9 measured ones. That missed our marks, but beat predicting no change between like cases."], "members": [{"member": "0%: interstitial H, 2.6 Å into the amorphous Al₂O₃ from interface 1, orthorhombic HfO₂(100) under amorphous Al₂O₃ (started beside O243), from the valence edge of orthorhombic HfO₂", "note": "In HSE06 these atoms have left their sites in the clean stack, by up to 1.8 Å: in charge +1, Al172. The energies and levels of such a charge include that rearrangement.", "HSE06": -3.1, "HISS": -3.71, "r²SCAN": -2.21}, {"member": "50%: interstitial H, 2.6 Å into the amorphous Al₂O₃ from interface 1, orthorhombic Hf₀.₅Zr₀.₅O₂(100) under amorphous Al₂O₃ (started beside O243), from the valence edge of orthorhombic Hf₀.₅Zr₀.₅O₂", "note": "In HSE06 these atoms have left their sites in the clean stack, by up to 1.8 Å: in charge +1, Al172. The energies and levels of such a charge include that rearrangement.", "HSE06": -3.13, "HISS": -3.73, "r²SCAN": -2.25}], "agreement": {"margin": 0.05, "all methods": {"on_each_member's_sign": {"agree": 2, "disagree": 0}, "on_each_pair's_order": {"agree": 0, "disagree": 0, "too_close_to_tell": 1}}, "HISS against HSE06": {"on_each_member's_sign": {"agree": 2, "disagree": 0}, "on_each_pair's_order": {"agree": 0, "disagree": 0, "too_close_to_tell": 1}, "mean_difference": -0.605, "mean_absolute_difference_as_percent_of_the_mean_size": 19.4, "mean_absolute_difference_in_changes_between_members_as_percent_of_their_mean_size": null}, "r²SCAN against HSE06": {"on_each_member's_sign": {"agree": 2, "disagree": 0}, "on_each_pair's_order": {"agree": 0, "disagree": 0, "too_close_to_tell": 1}, "mean_difference": 0.885, "mean_absolute_difference_as_percent_of_the_mean_size": 28.4, "mean_absolute_difference_in_changes_between_members_as_percent_of_their_mean_size": null}}}, {"quantity": "the formation energy of charge 0, in eV, with atoms exchanged with their elements", "methods_and_checks": ["Plane-wave PAW DFT, with waves that fade out about a cutoff of 510 eV and end at 561, the one k-point (¼, ¼, ¼) and 0.01 eV of Gaussian smearing. The meta-GGA r²SCAN and the screened hybrid HSE06 each relaxed all the atoms, at a fixed lattice. Each cell is a periodic stack of 200 to 350 atoms or so, and a charge's images are corrected for in a model of layered dielectrics. Each charge has the lowest form that a search found near that site with the charge kept at the defect. Where a level lies outside the stack's gap, one of its charges is only metastable, and may lie several eV over a form that gives its carrier to the bands. A layer's band edges are calculated apart, in the same functional on a k-mesh, and lined up by the potential at its inner atoms. They are the bulk material's, and lack a thin layer's confinement, though a monolayer's are those of the lone sheet. A crystal's have r²SCAN's shift from spin–orbit coupling, which nothing else has, and a glass's lie in the tails of its bands. Against 10 measured levels of dangling bonds at Si and SiC under SiO₂, HSE06 was 0.58 eV off on average (28% of the gap). That failed our check, as it did no better between like cases than predicting no change. On Si its +1/0 levels were on average 0.31 eV too low (28%), and its 0/−1 levels 0.13 eV too high (12%). On SiC those of a C adatom over a second-layer C, which may not be the measured centre, were 2.01 eV too high (62%). Against 46 measured levels of main-group defects in bulk crystals, placed in the middle of such stacks' channels, HSE06 gave a value for 43, and was 0.13 eV off on average (7% of the gap). That missed our marks, but beat predicting no change between like cases. Against 24 measured levels of transition metals placed likewise, HSE06 was 0.18 eV off on average (13% of the gap). That passed our check. Against 9 measured levels in insulators, which are less surely assigned, HSE06 gave a value for 7, and was 0.54 eV off on average (8% of the insulator's calculated gap), mostly too low. That missed our marks, but beat predicting no change between like cases. Against 36 measured valence offsets at insulators, HSE06 was 0.73 eV off on average (36% of their size), mostly too low. That missed our marks, but beat predicting no change between like cases. HSE06's isotropic hyperfine couplings were a median of 22% from 9 measured ones. That missed our marks, but beat predicting no change between like cases."], "members": [{"member": "0%: interstitial H, 3.6 Å into the amorphous Al₂O₃ from interface 1, orthorhombic HfO₂(100) under amorphous Al₂O₃ (started beside O243), from the valence edge of orthorhombic HfO₂", "note": "In HSE06 these atoms have left their sites in the clean stack, by up to 1.8 Å: in charge +1, Al172. The energies and levels of such a charge include that rearrangement.", "HSE06": 2.55, "HISS": 2.62, "r²SCAN": 2.42}, {"member": "50%: interstitial H, 3.6 Å into the amorphous Al₂O₃ from interface 1, orthorhombic Hf₀.₅Zr₀.₅O₂(100) under amorphous Al₂O₃ (started beside O243), from the valence edge of orthorhombic Hf₀.₅Zr₀.₅O₂", "note": "In HSE06 these atoms have left their sites in the clean stack, by up to 1.8 Å: in charge +1, Al172. The energies and levels of such a charge include that rearrangement.", "HSE06": 2.53, "HISS": 2.61, "r²SCAN": 2.4}], "agreement": {"margin": 0.05, "all methods": {"on_each_member's_sign": {"agree": 2, "disagree": 0}, "on_each_pair's_order": {"agree": 0, "disagree": 0, "too_close_to_tell": 1}}, "HISS against HSE06": {"on_each_member's_sign": {"agree": 2, "disagree": 0}, "on_each_pair's_order": {"agree": 0, "disagree": 0, "too_close_to_tell": 1}, "mean_difference": 0.075, "mean_absolute_difference_as_percent_of_the_mean_size": 3.0, "mean_absolute_difference_in_changes_between_members_as_percent_of_their_mean_size": null}, "r²SCAN against HSE06": {"on_each_member's_sign": {"agree": 2, "disagree": 0}, "on_each_pair's_order": {"agree": 0, "disagree": 0, "too_close_to_tell": 1}, "mean_difference": -0.13, "mean_absolute_difference_as_percent_of_the_mean_size": 5.1, "mean_absolute_difference_in_changes_between_members_as_percent_of_their_mean_size": null}}}, {"quantity": "the formation energy of charge −1, in eV, with atoms exchanged with their elements and the Fermi level at the valence edge that each member names", "methods_and_checks": ["Plane-wave PAW DFT, with waves that fade out about a cutoff of 510 eV and end at 561, the one k-point (¼, ¼, ¼) and 0.01 eV of Gaussian smearing. The meta-GGA r²SCAN and the screened hybrid HSE06 each relaxed all the atoms, at a fixed lattice. Each cell is a periodic stack of 200 to 350 atoms or so, and a charge's images are corrected for in a model of layered dielectrics. Each charge has the lowest form that a search found near that site with the charge kept at the defect. Where a level lies outside the stack's gap, one of its charges is only metastable, and may lie several eV over a form that gives its carrier to the bands. A layer's band edges are calculated apart, in the same functional on a k-mesh, and lined up by the potential at its inner atoms. They are the bulk material's, and lack a thin layer's confinement, though a monolayer's are those of the lone sheet. A crystal's have r²SCAN's shift from spin–orbit coupling, which nothing else has, and a glass's lie in the tails of its bands. Against 10 measured levels of dangling bonds at Si and SiC under SiO₂, HSE06 was 0.58 eV off on average (28% of the gap). That failed our check, as it did no better between like cases than predicting no change. On Si its +1/0 levels were on average 0.31 eV too low (28%), and its 0/−1 levels 0.13 eV too high (12%). On SiC those of a C adatom over a second-layer C, which may not be the measured centre, were 2.01 eV too high (62%). Against 46 measured levels of main-group defects in bulk crystals, placed in the middle of such stacks' channels, HSE06 gave a value for 43, and was 0.13 eV off on average (7% of the gap). That missed our marks, but beat predicting no change between like cases. Against 24 measured levels of transition metals placed likewise, HSE06 was 0.18 eV off on average (13% of the gap). That passed our check. Against 9 measured levels in insulators, which are less surely assigned, HSE06 gave a value for 7, and was 0.54 eV off on average (8% of the insulator's calculated gap), mostly too low. That missed our marks, but beat predicting no change between like cases. Against 36 measured valence offsets at insulators, HSE06 was 0.73 eV off on average (36% of their size), mostly too low. That missed our marks, but beat predicting no change between like cases. HSE06's isotropic hyperfine couplings were a median of 22% from 9 measured ones. That missed our marks, but beat predicting no change between like cases."], "members": [{"member": "0%: interstitial H, 4.0 Å into the amorphous Al₂O₃ from interface 1, orthorhombic HfO₂(100) under amorphous Al₂O₃ (started beside O243), from the valence edge of orthorhombic HfO₂", "note": "In HSE06 these atoms have left their sites in the clean stack, by up to 1.8 Å: in charge +1, Al172. The energies and levels of such a charge include that rearrangement.", "HSE06": 4.93, "HISS": 5.65, "r²SCAN": 4.07}, {"member": "50%: interstitial H, 4.0 Å into the amorphous Al₂O₃ from interface 1, orthorhombic Hf₀.₅Zr₀.₅O₂(100) under amorphous Al₂O₃ (started beside O243), from the valence edge of orthorhombic Hf₀.₅Zr₀.₅O₂", "note": "In HSE06 these atoms have left their sites in the clean stack, by up to 1.8 Å: in charge +1, Al172. The energies and levels of such a charge include that rearrangement.", "HSE06": 4.98, "HISS": 5.71, "r²SCAN": 4.14}], "agreement": {"margin": 0.05, "all methods": {"on_each_member's_sign": {"agree": 2, "disagree": 0}, "on_each_pair's_order": {"agree": 0, "disagree": 0, "too_close_to_tell": 1}}, "HISS against HSE06": {"on_each_member's_sign": {"agree": 2, "disagree": 0}, "on_each_pair's_order": {"agree": 0, "disagree": 0, "too_close_to_tell": 1}, "mean_difference": 0.725, "mean_absolute_difference_as_percent_of_the_mean_size": 14.6, "mean_absolute_difference_in_changes_between_members_as_percent_of_their_mean_size": 20.0}, "r²SCAN against HSE06": {"on_each_member's_sign": {"agree": 2, "disagree": 0}, "on_each_pair's_order": {"agree": 0, "disagree": 0, "too_close_to_tell": 1}, "mean_difference": -0.85, "mean_absolute_difference_as_percent_of_the_mean_size": 17.2, "mean_absolute_difference_in_changes_between_members_as_percent_of_their_mean_size": 40.0}}}, {"quantity": "the level +1/0, in eV over the valence edge that each member names", "methods_and_checks": ["Plane-wave PAW DFT, with waves that fade out about a cutoff of 510 eV and end at 561, the one k-point (¼, ¼, ¼) and 0.01 eV of Gaussian smearing. The meta-GGA r²SCAN and the screened hybrid HSE06 each relaxed all the atoms, at a fixed lattice. Each cell is a periodic stack of 200 to 350 atoms or so, and a charge's images are corrected for in a model of layered dielectrics. Each charge has the lowest form that a search found near that site with the charge kept at the defect. Where a level lies outside the stack's gap, one of its charges is only metastable, and may lie several eV over a form that gives its carrier to the bands. A layer's band edges are calculated apart, in the same functional on a k-mesh, and lined up by the potential at its inner atoms. They are the bulk material's, and lack a thin layer's confinement, though a monolayer's are those of the lone sheet. A crystal's have r²SCAN's shift from spin–orbit coupling, which nothing else has, and a glass's lie in the tails of its bands. Against 10 measured levels of dangling bonds at Si and SiC under SiO₂, HSE06 was 0.58 eV off on average (28% of the gap). That failed our check, as it did no better between like cases than predicting no change. On Si its +1/0 levels were on average 0.31 eV too low (28%), and its 0/−1 levels 0.13 eV too high (12%). On SiC those of a C adatom over a second-layer C, which may not be the measured centre, were 2.01 eV too high (62%). Against 46 measured levels of main-group defects in bulk crystals, placed in the middle of such stacks' channels, HSE06 gave a value for 43, and was 0.13 eV off on average (7% of the gap). That missed our marks, but beat predicting no change between like cases. Against 24 measured levels of transition metals placed likewise, HSE06 was 0.18 eV off on average (13% of the gap). That passed our check. Against 9 measured levels in insulators, which are less surely assigned, HSE06 gave a value for 7, and was 0.54 eV off on average (8% of the insulator's calculated gap), mostly too low. That missed our marks, but beat predicting no change between like cases. Against 36 measured valence offsets at insulators, HSE06 was 0.73 eV off on average (36% of their size), mostly too low. That missed our marks, but beat predicting no change between like cases. HSE06's isotropic hyperfine couplings were a median of 22% from 9 measured ones. That missed our marks, but beat predicting no change between like cases."], "members": [{"member": "0%: interstitial H, in charge +1, 2.6 Å into the amorphous Al₂O₃ from interface 1, orthorhombic HfO₂(100) under amorphous Al₂O₃; in charge 0, 3.6 Å into the amorphous Al₂O₃ from interface 1, orthorhombic HfO₂(100) under amorphous Al₂O₃ (started beside O243), from the valence edge of orthorhombic HfO₂", "note": "In HSE06 these two charges are never the lowest together. In HSE06 these atoms have left their sites in the clean stack, by up to 1.8 Å: in charge +1, Al172. The energies and levels of such a charge include that rearrangement.", "HSE06": 5.65, "HISS": 6.33, "TASK": 5.14, "r²SCAN": 4.63}, {"member": "50%: interstitial H, in charge +1, 2.6 Å into the amorphous Al₂O₃ from interface 1, orthorhombic Hf₀.₅Zr₀.₅O₂(100) under amorphous Al₂O₃; in charge 0, 3.6 Å into the amorphous Al₂O₃ from interface 1, orthorhombic Hf₀.₅Zr₀.₅O₂(100) under amorphous Al₂O₃ (started beside O243), from the valence edge of orthorhombic Hf₀.₅Zr₀.₅O₂", "note": "In HSE06 these two charges are never the lowest together. In HSE06 these atoms have left their sites in the clean stack, by up to 1.8 Å: in charge +1, Al172. The energies and levels of such a charge include that rearrangement.", "HSE06": 5.66, "HISS": 6.34, "TASK": 5.14, "r²SCAN": 4.65}], "agreement": {"margin": 0.05, "HISS against HSE06": {"on_each_member's_sign": {"agree": 2, "disagree": 0}, "on_each_pair's_order": {"agree": 0, "disagree": 0, "too_close_to_tell": 1}, "mean_difference": 0.68, "mean_absolute_difference_as_percent_of_the_mean_size": 12.0, "mean_absolute_difference_in_changes_between_members_as_percent_of_their_mean_size": null}, "TASK against HSE06": {"on_each_member's_sign": {"agree": 2, "disagree": 0}, "on_each_pair's_order": {"agree": 0, "disagree": 0, "too_close_to_tell": 1}, "mean_difference": -0.515, "mean_absolute_difference_as_percent_of_the_mean_size": 9.1, "mean_absolute_difference_in_changes_between_members_as_percent_of_their_mean_size": null}, "r²SCAN against HSE06": {"on_each_member's_sign": {"agree": 2, "disagree": 0}, "on_each_pair's_order": {"agree": 0, "disagree": 0, "too_close_to_tell": 1}, "mean_difference": -1.02, "mean_absolute_difference_as_percent_of_the_mean_size": 17.9, "mean_absolute_difference_in_changes_between_members_as_percent_of_their_mean_size": null}}}, {"quantity": "the level +1/−1, in eV over the valence edge that each member names", "methods_and_checks": ["Plane-wave PAW DFT, with waves that fade out about a cutoff of 510 eV and end at 561, the one k-point (¼, ¼, ¼) and 0.01 eV of Gaussian smearing. The meta-GGA r²SCAN and the screened hybrid HSE06 each relaxed all the atoms, at a fixed lattice. Each cell is a periodic stack of 200 to 350 atoms or so, and a charge's images are corrected for in a model of layered dielectrics. Each charge has the lowest form that a search found near that site with the charge kept at the defect. Where a level lies outside the stack's gap, one of its charges is only metastable, and may lie several eV over a form that gives its carrier to the bands. A layer's band edges are calculated apart, in the same functional on a k-mesh, and lined up by the potential at its inner atoms. They are the bulk material's, and lack a thin layer's confinement, though a monolayer's are those of the lone sheet. A crystal's have r²SCAN's shift from spin–orbit coupling, which nothing else has, and a glass's lie in the tails of its bands. Against 10 measured levels of dangling bonds at Si and SiC under SiO₂, HSE06 was 0.58 eV off on average (28% of the gap). That failed our check, as it did no better between like cases than predicting no change. On Si its +1/0 levels were on average 0.31 eV too low (28%), and its 0/−1 levels 0.13 eV too high (12%). On SiC those of a C adatom over a second-layer C, which may not be the measured centre, were 2.01 eV too high (62%). Against 46 measured levels of main-group defects in bulk crystals, placed in the middle of such stacks' channels, HSE06 gave a value for 43, and was 0.13 eV off on average (7% of the gap). That missed our marks, but beat predicting no change between like cases. Against 24 measured levels of transition metals placed likewise, HSE06 was 0.18 eV off on average (13% of the gap). That passed our check. Against 9 measured levels in insulators, which are less surely assigned, HSE06 gave a value for 7, and was 0.54 eV off on average (8% of the insulator's calculated gap), mostly too low. That missed our marks, but beat predicting no change between like cases. Against 36 measured valence offsets at insulators, HSE06 was 0.73 eV off on average (36% of their size), mostly too low. That missed our marks, but beat predicting no change between like cases. HSE06's isotropic hyperfine couplings were a median of 22% from 9 measured ones. That missed our marks, but beat predicting no change between like cases."], "members": [{"member": "0%: interstitial H, in charge +1, 2.6 Å into the amorphous Al₂O₃ from interface 1, orthorhombic HfO₂(100) under amorphous Al₂O₃; in charge −1, 4.0 Å into the amorphous Al₂O₃ from interface 1, orthorhombic HfO₂(100) under amorphous Al₂O₃ (started beside O243), from the valence edge of orthorhombic HfO₂", "note": "In HSE06 these atoms have left their sites in the clean stack, by up to 1.8 Å: in charge +1, Al172. The energies and levels of such a charge include that rearrangement.", "HSE06": 4.02, "HISS": 4.68, "TASK": 3.35, "r²SCAN": 3.14}, {"member": "50%: interstitial H, in charge +1, 2.6 Å into the amorphous Al₂O₃ from interface 1, orthorhombic Hf₀.₅Zr₀.₅O₂(100) under amorphous Al₂O₃; in charge −1, 4.0 Å into the amorphous Al₂O₃ from interface 1, orthorhombic Hf₀.₅Zr₀.₅O₂(100) under amorphous Al₂O₃ (started beside O243), from the valence edge of orthorhombic Hf₀.₅Zr₀.₅O₂", "note": "In HSE06 these atoms have left their sites in the clean stack, by up to 1.8 Å: in charge +1, Al172. The energies and levels of such a charge include that rearrangement.", "HSE06": 4.05, "HISS": 4.72, "TASK": 3.37, "r²SCAN": 3.2}], "agreement": {"margin": 0.05, "HISS against HSE06": {"on_each_member's_sign": {"agree": 2, "disagree": 0}, "on_each_pair's_order": {"agree": 0, "disagree": 0, "too_close_to_tell": 1}, "mean_difference": 0.665, "mean_absolute_difference_as_percent_of_the_mean_size": 16.5, "mean_absolute_difference_in_changes_between_members_as_percent_of_their_mean_size": null}, "TASK against HSE06": {"on_each_member's_sign": {"agree": 2, "disagree": 0}, "on_each_pair's_order": {"agree": 0, "disagree": 0, "too_close_to_tell": 1}, "mean_difference": -0.675, "mean_absolute_difference_as_percent_of_the_mean_size": 16.7, "mean_absolute_difference_in_changes_between_members_as_percent_of_their_mean_size": null}, "r²SCAN against HSE06": {"on_each_member's_sign": {"agree": 2, "disagree": 0}, "on_each_pair's_order": {"agree": 0, "disagree": 0, "too_close_to_tell": 1}, "mean_difference": -0.865, "mean_absolute_difference_as_percent_of_the_mean_size": 21.4, "mean_absolute_difference_in_changes_between_members_as_percent_of_their_mean_size": null}}}, {"quantity": "the level 0/−1, in eV over the valence edge that each member names", "methods_and_checks": ["Plane-wave PAW DFT, with waves that fade out about a cutoff of 510 eV and end at 561, the one k-point (¼, ¼, ¼) and 0.01 eV of Gaussian smearing. The meta-GGA r²SCAN and the screened hybrid HSE06 each relaxed all the atoms, at a fixed lattice. Each cell is a periodic stack of 200 to 350 atoms or so, and a charge's images are corrected for in a model of layered dielectrics. Each charge has the lowest form that a search found near that site with the charge kept at the defect. Where a level lies outside the stack's gap, one of its charges is only metastable, and may lie several eV over a form that gives its carrier to the bands. A layer's band edges are calculated apart, in the same functional on a k-mesh, and lined up by the potential at its inner atoms. They are the bulk material's, and lack a thin layer's confinement, though a monolayer's are those of the lone sheet. A crystal's have r²SCAN's shift from spin–orbit coupling, which nothing else has, and a glass's lie in the tails of its bands. Against 10 measured levels of dangling bonds at Si and SiC under SiO₂, HSE06 was 0.58 eV off on average (28% of the gap). That failed our check, as it did no better between like cases than predicting no change. On Si its +1/0 levels were on average 0.31 eV too low (28%), and its 0/−1 levels 0.13 eV too high (12%). On SiC those of a C adatom over a second-layer C, which may not be the measured centre, were 2.01 eV too high (62%). Against 46 measured levels of main-group defects in bulk crystals, placed in the middle of such stacks' channels, HSE06 gave a value for 43, and was 0.13 eV off on average (7% of the gap). That missed our marks, but beat predicting no change between like cases. Against 24 measured levels of transition metals placed likewise, HSE06 was 0.18 eV off on average (13% of the gap). That passed our check. Against 9 measured levels in insulators, which are less surely assigned, HSE06 gave a value for 7, and was 0.54 eV off on average (8% of the insulator's calculated gap), mostly too low. That missed our marks, but beat predicting no change between like cases. Against 36 measured valence offsets at insulators, HSE06 was 0.73 eV off on average (36% of their size), mostly too low. That missed our marks, but beat predicting no change between like cases. HSE06's isotropic hyperfine couplings were a median of 22% from 9 measured ones. That missed our marks, but beat predicting no change between like cases."], "members": [{"member": "0%: interstitial H, in charge 0, 3.6 Å into the amorphous Al₂O₃ from interface 1, orthorhombic HfO₂(100) under amorphous Al₂O₃; in charge −1, 4.0 Å into the amorphous Al₂O₃ from interface 1, orthorhombic HfO₂(100) under amorphous Al₂O₃ (started beside O243), from the valence edge of orthorhombic HfO₂", "note": "In HSE06 these two charges are never the lowest together. In HSE06 these atoms have left their sites in the clean stack, by up to 1.8 Å: in charge +1, Al172. The energies and levels of such a charge include that rearrangement.", "HSE06": 2.39, "HISS": 3.03, "TASK": 1.56, "r²SCAN": 1.65}, {"member": "50%: interstitial H, in charge 0, 3.6 Å into the amorphous Al₂O₃ from interface 1, orthorhombic Hf₀.₅Zr₀.₅O₂(100) under amorphous Al₂O₃; in charge −1, 4.0 Å into the amorphous Al₂O₃ from interface 1, orthorhombic Hf₀.₅Zr₀.₅O₂(100) under amorphous Al₂O₃ (started beside O243), from the valence edge of orthorhombic Hf₀.₅Zr₀.₅O₂", "note": "In HSE06 these two charges are never the lowest together. In HSE06 these atoms have left their sites in the clean stack, by up to 1.8 Å: in charge +1, Al172. The energies and levels of such a charge include that rearrangement.", "HSE06": 2.45, "HISS": 3.1, "TASK": 1.61, "r²SCAN": 1.74}], "agreement": {"margin": 0.05, "HISS against HSE06": {"on_each_member's_sign": {"agree": 2, "disagree": 0}, "on_each_pair's_order": {"agree": 1, "disagree": 0}, "mean_difference": 0.645, "mean_absolute_difference_as_percent_of_the_mean_size": 26.7, "mean_absolute_difference_in_changes_between_members_as_percent_of_their_mean_size": 16.7}, "TASK against HSE06": {"on_each_member's_sign": {"agree": 2, "disagree": 0}, "on_each_pair's_order": {"agree": 0, "disagree": 0, "too_close_to_tell": 1}, "mean_difference": -0.835, "mean_absolute_difference_as_percent_of_the_mean_size": 34.5, "mean_absolute_difference_in_changes_between_members_as_percent_of_their_mean_size": 16.7}, "r²SCAN against HSE06": {"on_each_member's_sign": {"agree": 2, "disagree": 0}, "on_each_pair's_order": {"agree": 1, "disagree": 0}, "mean_difference": -0.725, "mean_absolute_difference_as_percent_of_the_mean_size": 30.0, "mean_absolute_difference_in_changes_between_members_as_percent_of_their_mean_size": 50.0}}}]}